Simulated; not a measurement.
{"formula": "Cs3HSe2O8", "space_group": "C2/m", "property": "lattice thermal conductivity", "of": {"temperature_K": 300}, "method": {"name": "harmonic phonons by finite displacements in r²SCAN", "program": "Our DFT code for the forces and phonopy 4.13 for the interpolation, with our own scripts for the force constants and sums", "known_error": "In our tests of r²SCAN, 11 of 136 crystals with a measured structure had an imaginary mode, and in 7 crystals whose lowest mode was at 20i to 73i cm⁻¹, VASP's lay within 9 cm⁻¹ of it."}, "notes": ["The remaining notes are on the crystal's structure and ground state.", "The gap in r²SCAN is typically 20 to 30% too narrow, by our tests."], "caution": "Some of these results are doubtful; see the notes after them.", "values": {"conductivity_W_per_m_K": null}, "structure": {"cell": {"a": 10.932, "b": 6.382, "c": 8.458, "beta": 112.09}, "sites": [["Cs", "2a", 0, 0, 0], ["Cs", "4i", 0.1973, 0, 0.609], ["H", "2b", 0, 0.5, 0], ["Se", "4i", 0.4301, 0, 0.2358], ["O", "4i", 0.2893, 0, 0.2608], ["O", "4i", 0.3961, 0, 0.0214], ["O", "8j", 0.0165, 0.2875, 0.3112]], "relaxed_in": "r²SCAN", "starting_structure": "a calculated one from the Materials Project"}, "ground_state": {"method": "r²SCAN", "program": "our DFT code", "energy_above_hull_meV_per_atom": 0, "magnetic_order": "none"}, "notes_on_the_results": {"notes": ["No conductivity was calculated, since the Boltzmann equation needs every phonon to be real.", "There are imaginary modes at 6 of the 6 wavevectors that were calculated. The lowest calculated mode is 616i cm⁻¹ at Γ. It has 70% of its kinetic energy on H, 17% on O and 12% on Se. H moves furthest. So the crystal would distort at 0 K, unless zero-point motion prevents it. Heat can make such a structure stable, which harmonic phonons can't show."]}, "run_times": {"this_property": ["Our DFT code, r²SCAN single point, 31 runs (14 atoms, 4×4×4 k-mesh): 14 to 30 s each on 4 vCPUs (AMD EPYC), summing to 12 min.", "Our DFT code, r²SCAN single point, 87 runs (28 atoms, 32 k-points): 12 to 21 s each on 16 vCPUs (AMD EPYC), summing to 22 min.", "Our DFT code, r²SCAN DFPT permittivity and Born charges with their ground state (14 atoms, 30 k-points, further k-points of its own for the field's response): 15 s on 16 vCPUs (AMD EPYC).", "phonopy, phonon spectrum and thermal properties from given force constants (14 atoms): 4 s on 4 vCPUs (AMD EPYC).", "phonopy, phonon density of states from given force constants (14 atoms): 2 s on 4 vCPUs (AMD EPYC).", "Together these used 6.7 vCPU-hours."]}}